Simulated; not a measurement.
{"formula": "Cu2TiS4", "space_group": "Imma", "property": "band gap", "method": {"name": "HSE06, without phonons or spin–orbit coupling", "program": "dft", "known_error": "In our tests HSE06 closed several narrow gaps, of up to 0.3 eV, and an optical one of 0.75 eV. A zero can also be false where the real crystal has a lower symmetry."}, "notes": ["The calculation keeps the crystal's symmetry, so it could miss a gap that needs orbitals or charges to order, or atoms to pair.", "The remaining notes are on the crystal's structure and ground state.", "r²SCAN puts Cu's and Ag's filled d levels too high, so such a compound's gap is typically 0.6 to 1.1 eV too narrow, and can close."], "values": {"band_gap_eV": 0.0}, "structure": {"cell": {"a": 6.658, "b": 6.868, "c": 10.884}, "sites": [["Cu", "4a", 0, 0, 0], ["Cu", "4e", 0, 0.25, 0.6007], ["Ti", "4c", 0.25, 0.25, 0.25], ["S", "8h", 0, 0.0055, 0.2667], ["S", "8i", 0.2227, 0.25, 0.0186]], "relaxed_in": "r²SCAN", "starting_structure": "a calculated one from the Alexandria database"}, "ground_state": {"method": "r²SCAN", "program": "dft", "energy_above_hull_meV_per_atom": 46, "band_gap_eV": 0.0, "magnetic_order": "none"}, "notes_on_the_results": {"notes": ["The valence and conduction bands overlap, by at least 0.17 eV."]}, "run_times": {"this_property": ["HSE06 single point with band energies (14 atoms, 4×4×4 k-mesh, bands at 5 k-points): 35 s on 16 vCPUs (AMD EPYC).", "HSE06 single point (14 atoms, 4×4×4 k-mesh): 27 s on 16 vCPUs (AMD EPYC).", "Together these used 17 vCPU-minutes."]}}